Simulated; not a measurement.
{"formula": "Mg3V2O8", "space_group": "Cmce", "property": "vacancy", "of": {"defect": "O vacancy", "site": ["O", "16g", 0.2286, 0.1176, 0.5011], "charge": 0}, "method": {"name": "r²SCAN supercell, relaxed in a fixed cell", "program": "dft", "known_error": "In 25 pure metals the vacancy's energy was 0.3 eV from the measured one on average and up to 1.1 eV off, and O's in twelve oxides 0.8 eV and up to 1.9; no alloy or metallic compound was checked, and of magnetic compounds only two oxides, whose O vacancies were 0.3 and 0.9 eV too high."}, "notes": ["It is in a supercell of 78 atoms that repeats every 10.3 Å.", "In the compound the chemical potential of O is at most its element's, and wherever it is lower, the vacancy costs less by as much.", "Only the neutral defect was calculated, though in a crystal with a gap a charged one may cost less.", "An element's sites are numbered in the order in which the structure lists them.", "The remaining notes are on the crystal's structure and ground state.", "In our tests on thirteen oxides of pentavalent V, the gap in r²SCAN was from 13% narrower than the measured one to 30% wider, and more often wider."], "caution": "The crystal's structure or ground state is in some doubt; see the notes after the results.", "values": {"formation_energy_with_its_atom_put_in_its_element_eV": 5.45, "the_same_with_no_atom_moved_eV": 5.84, "element_as": "O₂ molecules", "change_of_net_moment_muB": null}, "structure": {"cell": {"a": 6.031, "b": 11.438, "c": 8.29}, "sites": [["Mg", "4a", 0, 0, 0], ["Mg", "8e", 0.25, 0.1357, 0.25], ["V", "8f", 0, 0.1203, 0.6198], ["O", "8f", 0, 0.0025, 0.2459], ["O", "8f", 0, 0.2481, 0.7264], ["O", "16g", 0.2286, 0.1176, 0.5011]], "relaxed_in": "r²SCAN", "starting_structure": "a calculated one from the Materials Project"}, "ground_state": {"method": "r²SCAN", "program": "dft", "energy_above_hull_meV_per_atom": 0, "magnetic_order": "none"}, "notes_on_the_results": {"notes": ["Of the sites that DFT relaxed, the cheapest is O3.", "Relaxing moves the nearest atom, V, by 0.40 Å outwards. The distances that shorten by 0.4 Å or more, to under 3.6 Å, are 1 V–V from 3.71 to 3.28 Å and 1 O–V from 3.59 to 3.18 Å.", "It has a moment of 2.00 μB. A state with another net moment lies within 0.05 eV of this one, so its moment is unsure. The crystal's gap in r²SCAN is 3.72 eV, and the vacancy leaves 1.0 electrons in it, about 2.4 eV above the valence band, and 1.0 electrons in it, about 3.2 eV above the valence band. Further filled levels lie up to about 0.2 eV above the valence band.", "A learned potential (PET-OMat) gave DFT its first guesses, and found no other low minimum by pushing the atoms around this vacancy. A single point with spin on the lowest form without it kept its moment, but lay higher, so that form was also relaxed with spin. That gave the lowest form. Such a starting structure might lower another site too. Such a search can miss a still lower form. Also relaxed: O3 from its first guess, 0.05 eV higher (its largest move is V's 0.32 Å and its highest filled level lies about 3.0 eV above the valence band); O2, 0.38 eV higher (its largest move is V's 0.12 Å and its highest filled level lies about 2.7 eV above the valence band). Part of that comparison is only on the relaxation's coarser k-points. A further site was relaxed only with that potential, which puts O1 higher, though it can misrank them.", "The remaining notes are on the crystal's structure and ground state.", "Learned potentials relaxed some other structures of this formula and put them higher, and DFT didn't calculate them, so one may still be lower."]}, "run_times": {"this_property": ["The learned potential PET-OMat, relaxations of a supercell with a vacancy (77 atoms, 3 defect positions): 81 s on 16 vCPUs (Intel Xeon).", "r²SCAN relaxation in a fixed cell, 5 runs (77 atoms, 9 k-points): from 3.1 min (7 steps) to 13 min (spin-polarised, 6 steps) on 16 vCPUs, summing to 27 min.", "r²SCAN relaxation in a fixed cell (78 atoms, 9 k-points, 4 steps): 26 min on 4 vCPUs (Intel Xeon).", "r²SCAN single point, 11 runs: from 11 s (26 atoms, 72 k-points) to 9.6 min (77 atoms, 24 k-points, spin-polarised) on 16 vCPUs, summing to 28 min.", "r²SCAN single point, 7 runs: from 5 s (26 atoms, 3×3×3 k-mesh) to 1.9 h (77 atoms, 9 k-points, spin-polarised) on 4 vCPUs, summing to 4.6 h.", "Together these used 35 vCPU-hours.", "Its runs, timed or not, include those on the perfect crystal, but not any shared ones behind its element's energy."]}}